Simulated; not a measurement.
{"formula": "Ag5SnSe6", "space_group": "C2/m", "property": "Bader charges", "method": {"name": "r²SCAN, with Bader's analysis of the density", "program": "our DFT code", "known_error": "In our tests on over 100 crystals, our DFT code's and VASP's mean charges of an element differed by 0.01 e in the median, and by about 0.3 e at most, in perchlorates, where our DFT code's match a calculation with all the electrons."}, "notes": ["A Bader charge is not an oxidation state: in a salt it's usually smaller, and in an alloy it also counts how the atoms share the space.", "Our own script averages the atoms' charges, and gives any maximum of the density on a bond between two like atoms of a non-metal or metalloid to those atoms.", "Electrons between the atoms, as in an electride, count as an atom's unless the density has a maximum there.", "The values leave out spin–orbit coupling."], "structure": {"cell": {"a": 6.942, "b": 11.684, "c": 6.893, "beta": 110.87}, "sites": [["Ag", "2a", 0, 0, 0], ["Ag", "4g", 0, 0.347, 0], ["Ag", "4h", 0, 0.1736, 0.5], ["Sn", "2d", 0, 0.5, 0.5], ["Se", "4i", 0.2254, 0, 0.7127], ["Se", "8j", 0.2191, 0.3372, 0.7621]], "relaxed_in": "r²SCAN", "starting_structure": "a calculated one from the Alexandria database"}, "values": {"mean_charges_e": {"Ag": 0.42, "Sn": 1.31, "Se": -0.57}, "mean_basin_volumes_Å3": {"Ag": 18.8, "Sn": 17.0, "Se": 25.0}}, "ground_state": {"method": "r²SCAN", "program": "our DFT code", "energy_above_hull_meV_per_atom": 24, "magnetic_order": "none"}, "run_times": {"this_property": ["Our DFT code, r²SCAN single point with Bader charges (12 atoms, 360 k-points): 30 s on 16 vCPUs (Intel Xeon)."]}}